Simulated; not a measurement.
{"formula": "Ca2NiRhGe2", "space_group": "P-4m2", "property": "electric field gradients and quadrupole couplings", "method": {"name": "r²SCAN", "program": "our DFT code", "known_error": "In our tests on 74 crystals, none a known magnet or with a U, 83 quadrupole couplings lay typically 10% from the measured ones, but small ones can be far off, and in four salts with nearly degenerate d orbitals Fe's Mössbauer splittings were mostly 1.6 to 3 times too large."}, "notes": ["The gradients are for atoms at rest. Vzz is the tensor's principal value of largest size. A coupling is the size of eQVzz/h, for the isotope's tabulated quadrupole moment Q (Stone, IAEA, INDC(NDS)-0833, 2021).", "The gradient at Ni is less sure than the known error says. In our repeats of gradients over 0.3 × 10²¹ V/m² that passed our other checks, our DFT code's and VASP's sizes differed by over a quarter at 17 of 48 sites of Ni and 12 of 44 of Ir, against 4% of all others.", "The gradients are those of the magnetic state, whose order, uneven filling of the orbitals or slight distortion can give a site a gradient or an asymmetry that the structure's symmetry forbids. Where it makes a site's atoms differ, the largest is given. An NQR line leaves out the hyperfine field of that order, which would split it."], "caution": "Some of these results are doubtful; see the notes after them.", "values": {"sites": {"Ca": {"Vzz_1e21_V_per_m2": 0.24, "asymmetry": 0.03, "Vzz_axis": "at right angles to c", "isotope": "43Ca", "quadrupole_coupling_size_MHz": 0.239, "highest_NQR_line_MHz": 0.051}, "Ni": {"Vzz_1e21_V_per_m2": -2.96, "asymmetry": 0.0, "isotope": "61Ni", "quadrupole_coupling_size_MHz": 11.6, "highest_NQR_line_MHz": 5.8}, "Rh": {"Vzz_1e21_V_per_m2": -0.93, "asymmetry": 0.0}, "Ge": {"Vzz_1e21_V_per_m2": -0.97, "asymmetry": 0.95, "isotope": "73Ge", "quadrupole_coupling_size_MHz": 4.61, "highest_NQR_line_MHz": 0.71}}}, "structure": {"cell": {"a": 4.167, "c": 6.806}, "sites": [["Ca", "2g", 0, 0.5, 0.3227], ["Ni", "1a", 0, 0, 0], ["Rh", "1b", 0.5, 0.5, 0], ["Ge", "2g", 0, 0.5, 0.8044]], "relaxed_in": "r²SCAN", "starting_structure": "a calculated one from the Open Quantum Materials Database"}, "ground_state": {"method": "r²SCAN", "program": "our DFT code", "energy_above_hull_meV_per_atom": 52, "magnetic_order": "ferromagnetic", "kind_of_order_is_decided_in_this_method": false}, "notes_on_the_results": {"notes": ["Among the atoms of Ca, Vzz lies along 2 different directions.", "At Ni, Rh and Ge, a coarser mesh of k-points may change the gradient by up to a quarter, or by 0.04 × 10²¹ V/m² where it is small.", "Where the asymmetry is near 1, Vzz's sign and axis say little.", "The remaining notes are on the crystal's structure and ground state.", "The magnetic order is undecided, since the lowest states are too close to rank with confidence. DFT often gives a metal weak moments that the real one lacks, so this one's may not be real."]}, "run_times": {"this_property": ["Our DFT code, r²SCAN single point with electric field gradients, 2 runs (6 atoms, spin-polarised): 53 s (1,536 k-points) and 79 s (3,200 k-points) on 16 vCPUs (AMD EPYC)."]}}